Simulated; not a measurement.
{"formula": "RbNaZrO3", "space_group": "C2/c", "property": "relaxed structure and formation energy", "method": {"name": "r²SCAN", "program": "dft", "known_error": "On oxides and halides in our tests, it missed measured formation enthalpies by 0.07 eV per atom and volumes by 1% on average. Its competing phases and elements may have used any of our builds. Put on one zero, their energies agreed within 0.13 meV per atom in nine of ten, but about one magnetic run in fifty ended in another state."}, "notes": ["A learned potential took the relaxation's first steps, and DFT finished it. No distortion of lower symmetry was looked for, except any that an order of spins or orbitals brings, so the crystal may be unstable against one.", "The hull is built from a list of measured and predicted phases of these elements, in the same method. Most of those were relaxed by a learned potential and then loosely by DFT, which in a few left the potential's cell as it was.", "In our tests the cohesive energies of 22 transition metals missed by 0.4 eV per atom on average, and a compound carries its elements' errors in proportion.", "A label such as O1 counts that element's sites, in the structure's order.", "The formation energy is relative to bcc Rb, bcc Na, ω-Zr (lower in r²SCAN than its usual form) and O₂ molecules.", "Our list of phases has no other structure of this formula, so none was compared.", "The gap in r²SCAN is typically 20 to 30% too narrow, by our tests."], "structure": {"cell": {"a": 6.017, "b": 11.456, "c": 5.853, "beta": 92.68}, "sites": [["Rb", "4e", 0, 0.2321, 0.25], ["Na", "4e", 0, 0.9261, 0.25], ["Zr", "4e", 0, 0.557, 0.25], ["O", "4e", 0, 0.7242, 0.25], ["O", "8f", 0.2224, 0.4914, 0.5002]], "relaxed_in": "r²SCAN", "before_relaxation": {"source": "a calculated one from the Alexandria database", "space_group": "C2/c", "cell": {"a": 6.102, "b": 11.709, "c": 5.908, "beta": 92.85}, "sites": [["Rb", "4e", 0, 0.234, 0.25], ["Na", "4e", 0, 0.9255, 0.25], ["Zr", "4e", 0, 0.5569, 0.25], ["O", "4e", 0, 0.7231, 0.25], ["O", "8f", 0.2219, 0.4911, 0.5003]]}}, "values": {"formation_energy_eV_per_atom": -2.71, "energy_above_hull_meV_per_atom": 26, "cohesive_energy_eV_per_atom": 5.38, "band_gap_eV": 4.47, "gap_is_direct": false, "least_direct_gap_eV": 4.53, "density_g_per_cm3": 4.08, "volume_Å3_per_atom": 16.79, "magnetic_order": "none", "dimensions_of_bonding": 3, "is_polar": false, "nearest_neighbours_Å": {"Zr–O": 1.91, "Na–O": 2.31, "Rb–O": 2.97}, "neighbours": {"Rb": "10 O at 2.97 to 3.57 Å and 3 Na (2 at 3.44 and 1 at 3.50 Å) [2 more O at 3.76 Å]", "Na": "5 O (1 at 2.31, 2 at 2.36 and 2 at 2.39 Å) [NaO₅ square pyramid]", "Zr": "5 O (1 at 1.91, 2 at 2.08 and 2 at 2.10 Å) [ZrO₅ square pyramid]", "O1": "1 Zr at 1.91 Å, 1 Na at 2.31 Å and 4 Rb (2 at 2.97 and 2 at 3.01 Å)", "O2": "2 Zr at 2.08 and 2.10 Å (100° apart), 2 Na at 2.36 and 2.39 Å and 3 Rb (1 at 3.35, 1 at 3.55 and 1 at 3.57 Å)"}, "shortest_distances_of_other_pairs_Å": {"Zr–Zr": 3.2, "Na–Zr": 3.36, "Na–Na": 3.38, "Rb–Zr": 3.62}, "lowest_mixture_of_other_formulas": [{"formula": "Na2ZrO3", "space_group": "C2/c", "share_of_atoms": 0.5, "formation_energy_eV_per_atom": -2.808, "structure_is_from": "the Materials Project"}, {"formula": "Rb2ZrO3", "space_group": "Cmc2_1", "share_of_atoms": 0.5, "formation_energy_eV_per_atom": -2.665, "structure_is_from": "the Materials Project"}], "energy_above_that_mixture_meV_per_atom": 26}, "notes_on_the_results": {"notes": ["Through its 5 O, Na shares edges with 2 Na and 2 Zr, and corners with 5 Zr. Through its 5 O, Zr shares edges with 2 Na and 2 Zr, and corners with 5 Na. That count leaves out Rb.", "No moments survive from a start with parallel spins.", "The band gap is indirect, from the zone-boundary point k = (0, 1, 0) to Γ. The least direct gap lies at Γ. Here k is in the reciprocal axes of the conventional cell."]}, "run_times": {"relaxation_and_ground_state": ["The learned potential PET-MAD, first guess at the structure, which DFT may not use (12 atoms): 11 s on 4 vCPUs (Intel Xeon).", "r²SCAN single point, 2 runs (12 atoms): 8 s (192 k-points) and 21 s (48 k-points, spin-polarised) on 4 vCPUs.", "r²SCAN relaxation (12 atoms, 48 k-points, 6 steps): 16 s on 4 vCPUs (Intel Xeon).", "r²SCAN single point with band energies (12 atoms, 48 k-points, bands at 106 k-points): 4 s on 16 vCPUs (AMD EPYC).", "r²SCAN single point with band energies (12 atoms, 48 k-points, bands at 10 k-points): 10 s on 4 vCPUs (Intel Xeon).", "Together these used 5.5 vCPU-minutes."]}}